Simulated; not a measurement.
{"formula": "Zn4GaAl4", "space_group": "I4/mmm", "property": "orbital make-up of the electronic states", "method": {"name": "r²SCAN, with Löwdin's projections of the states", "program": "our DFT code", "known_error": "In our tests on 61 crystals, our DFT code and VASP agreed within 0.05 eV on a centre and 1 point on a share nine times in ten, but another choice of orbitals often changes a share by 10 to 60% of itself, and typically moves a centre by 0.1 eV, or by 0.3 for an early metal's d and 0.7 for a metal's p."}, "notes": ["Our DFT code projects the states on free atoms' orbitals, made orthogonal by Löwdin's method, and our own script averages over energy, so counts and shares are approximate.", "A shell's centre is the mean energy of the middle 80% of its filled states, over all its element's atoms, and its marks are the means around their 10% and 90% points. Its count includes its share of the bonds, so a formally empty shell has one too.", "In our tests against measurement (in arXiv:1505.05245 and arXiv:2007.11150), r²SCAN put the d states of Zn and Cd 1.6 to 3.2 eV too high.", "Energies are from the Fermi level, and states are counted down to −17 eV. A shell may have gaps between its marks, so its centre is a mean and needn't be a level. Weight in a distant band can pull a mark far out, and the centre too.", "Densities of states are of both spins, and are converged to about 5%, except beside narrow peaks and in dips. Those at the Fermi level are averaged over about 0.1 eV, so beside a steep edge they take in its tail."], "caution": "Some of these results are doubtful; see the notes after them.", "values": {"filled_shells": {"Zn 3d": {"electrons_per_atom": 10.0, "centre_eV": -7.94, "lower_mark_eV": -8.4, "upper_mark_eV": -7.5}, "Ga 4s": {"electrons_per_atom": 1.2, "centre_eV": -6.06, "lower_mark_eV": -10.6, "upper_mark_eV": -1.0}, "Ga 4p": {"electrons_per_atom": 2.3, "centre_eV": -4.69, "lower_mark_eV": -9.1, "upper_mark_eV": -1.1}, "Al 3p": {"electrons_per_atom": 2.5, "centre_eV": -4.53, "lower_mark_eV": -9.1, "upper_mark_eV": -0.9}}, "states_at_the_fermi_level_per_eV_per_atom": 0.36, "mean_states_per_eV_per_atom_in_ranges_from_the_fermi_level": {"−1.5 to 0 eV": 0.3, "−0.3 to 0 eV": 0.34, "0 to 0.3 eV": 0.34, "0 to 1.5 eV": 0.33}, "shares_at_the_fermi_level_percent": {"Al 3p": 36, "Ga 4s": 6, "Ga 4p": 6, "Zn 3d": 2, "the rest": 50}, "states_at_the_fermi_level_per_eV_per_atom_of_its_element": {"Zn 3d": 0.014, "Ga 4s": 0.21, "Ga 4p": 0.2, "Al 3p": 0.29}}, "structure": {"cell": {"a": 8.401, "c": 3.952}, "sites": [["Zn", "8i", 0.3388, 0, 0], ["Ga", "2a", 0, 0, 0], ["Al", "8h", 0.3313, 0.3313, 0]], "relaxed_in": "r²SCAN", "starting_structure": "a calculated one from the Alexandria database"}, "ground_state": {"method": "r²SCAN", "program": "our DFT code", "energy_above_hull_meV_per_atom": 59, "magnetic_order": "none"}, "notes_on_the_results": {"notes": ["Within 1.5 eV of the Fermi level the density of states, per eV and atom and averaged over about 0.1 eV, is highest (0.37) at the upper end of that range. Within 1.5 eV of the Fermi level it is lowest (0.27) at +0.95 eV.", "The rest of the states lies in shells that aren't named, such as most elements' outer s, or in no orbital, as between the atoms. At the Fermi level it is so large that the named shells are a poor description. Most metals' empty p shells aren't projected on, so their neighbours' counts and shares take in part of that weight."]}, "run_times": {"this_property": ["Our DFT code, r²SCAN single point with density of states (9 atoms, 10×10×10 k-mesh, 18×18×18 k-mesh for the density of states): 19 s on 16 vCPUs (AMD EPYC)."]}}